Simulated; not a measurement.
{"formula": "ZrO2", "space_group": "P2_1/c", "property": "relaxed structure and ground state", "method": {"name": "HSEsol", "program": "dft", "in_general": "The crystal is relaxed with density functional theory in a plane-wave PAW code, using HSEsol, a hybrid of PBEsol with a quarter of exact exchange at short range, with spin. DFT starts from a learned potential's guess (PET-MAD or PET-OMat) where that lies near the starting structure, and from the starting structure too where the guess goes far. A few collinear magnetic orders are tried wherever a moment survives, and the relaxation keeps the starting symmetry unless such an order lowers it. All this is at 0 K, for perfectly ordered crystals, without zero-point energy, spin–orbit coupling, a Hubbard U or long-range dispersion forces. Here r²SCAN relaxes each crystal first and searches its magnetic orders. HSEsol then relaxes it again on a coarser k-mesh, and its energy is corrected to the usual mesh by the change that r²SCAN shows between the two. In HSE06, where we tested it, that leaves an error of about 2 meV per atom in an insulator, and up to 20 in a metal. Where both functionals give a crystal no moments and a gap of over 0.15 eV, and r²SCAN shows that the coarser mesh displaces its structure, that is corrected in the same way.", "caveats": ["HSEsol keeps HSE06's screening length, which HSE06's authors chose partly by its agreement with 13 solids' measured band gaps, and this crystal may have been among them."]}, "values": {"volume_Å3_per_atom": 11.46, "density_g_per_cm3": 5.95, "formation_energy_eV_per_atom": -3.695, "band_gap_eV": 5.23, "least_direct_gap_eV": 5.28, "magnetic_order": "none"}, "structure": {"cell": {"a": 5.11, "b": 5.18, "c": 5.269, "beta": 99.49}, "sites": [["Zr", "4e", 0.2236, 0.0419, 0.291], ["O", "4e", 0.05, 0.7426, 0.5205], ["O", "4e", 0.4301, 0.1651, 0.6567]], "relaxed_in": "HSEsol", "starting_structure": "a measured one from the Crystallography Open Database", "before_relaxation": {"space_group": "P2_1/c", "cell": {"a": 5.148, "b": 5.21, "c": 5.316, "beta": 99.21}, "sites": [["Zr", "4e", 0.2247, 0.0399, 0.2909], ["O", "4e", 0.051, 0.7401, 0.522], ["O", "4e", 0.432, 0.171, 0.658]]}}, "measured": ["Measured at 298 K: a = 5.148 Å, b = 5.210 Å, c = 5.316 Å and β = 99.21° (Suzuki-Muresan et al., Journal of Applied Crystallography, 2010; COD 2300296). The relaxed volume is 2.3% smaller. In the measured cell, the relaxed fractional coordinates put every atom within 0.04 Å of its measured place."], "notes_on_the_results": {"notes": ["Relaxed ZrO₂: space group P2_1/c, 12 atoms in the primitive cell, 11.46 Å³ per atom, 5.95 g/cm³", "Neighbours: Zr has 7 O at 2.04 to 2.24 Å. O1 has 4 Zr at 2.14 to 2.24 Å. O2 has 3 Zr (1 at 2.04, 1 at 2.05 and 1 at 2.14 Å). The shortest Zr–Zr distance is 3.31 Å.", "Formation energy: −3.695 eV per atom, from ω-Zr (space group P6/mmm; HSEsol puts this form 12 meV per atom lower than hcp Zr) and O₂ molecules.", "Magnetism: no moments.", "r²SCAN had relaxed the crystal to 11.81 Å³ per atom.", "Band gap (HSEsol): 5.23 eV, indirect, from Γ to the zone-boundary point k = (0.5, 0, 0). The least direct gap is 5.28 eV, at a point near k = (0.45, 0, 0.15). On this structure r²SCAN's gap is 4.26 eV, and its least direct gap is 4.29 eV. Here k is in the reciprocal axes of the conventional cell."]}, "run_times": {"this_calculation": ["r²SCAN single point, 4 runs (12 atoms): from 4 s (3×3×3 k-mesh) to 28 s (72 k-points, spin-polarised) on 4 vCPUs (Intel Xeon), summing to 61 s.", "r²SCAN relaxation (12 atoms, 72 k-points, 6 steps): 70 s on 4 vCPUs (Intel Xeon).", "HSEsol relaxation (12 atoms, 3×3×3 k-mesh, 7 steps): 55 s on 16 vCPUs (AMD EPYC).", "r²SCAN single point with band energies (12 atoms, 72 k-points, bands at 147 k-points): 4 s on 16 vCPUs (AMD EPYC).", "r²SCAN single point with band energies, 2 runs (12 atoms, 72 k-points): 9 s (bands at 22 k-points) and 11 s (bands at 30 k-points) on 4 vCPUs (Intel Xeon).", "HSEsol single point with band energies (12 atoms, 40 k-points, bands at 3 k-points): 24 s on 16 vCPUs (Intel Xeon).", "Together these used 32 vCPU-minutes."]}}